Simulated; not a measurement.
{"formula": "Li2Pd3P", "space_group": "R-3m", "property": "Bader charges", "method": {"name": "r²SCAN, with Bader's analysis of the density", "program": "our DFT code", "known_error": "In our tests on over 100 crystals, our DFT code's and VASP's mean charges of an element differed by 0.01 e in the median, and by about 0.3 e at most, in perchlorates, where our DFT code's match a calculation with all the electrons."}, "notes": ["A Bader charge is not an oxidation state: in a salt it's usually smaller, and in an alloy it also counts how the atoms share the space.", "Our own script averages the atoms' charges, and gives any maximum of the density on a bond between two like atoms of a non-metal or metalloid to those atoms.", "Electrons between the atoms, as in an electride, count as an atom's unless the density has a maximum there."], "values": {"mean_charges_e": {"Li": 0.88, "Pd": -0.48, "P": -0.31}, "mean_basin_volumes_Å3": {"Li": 3.8, "Pd": 22.2, "P": 16.7}}, "structure": {"cell": {"a": 5.415, "c": 10.739}, "sites": [["Li", "6c", 0, 0, 0.3752], ["Pd", "9d", 0.5, 0, 0.5], ["P", "3a", 0, 0, 0]], "relaxed_in": "r²SCAN", "starting_structure": "a calculated one from the Open Quantum Materials Database"}, "ground_state": {"method": "r²SCAN", "program": "our DFT code", "energy_above_hull_meV_per_atom": 45, "magnetic_order": "none"}, "notes_on_the_results": {"notes": ["The remaining notes are on the crystal's structure and ground state.", "The crystal lies 45 meV per atom above another structure of this formula, one built by analogy with a form of Li₂Pd₃B, in space group P4_332."]}, "run_times": {"this_property": ["Our DFT code, r²SCAN single point with Bader charges (6 atoms, 11×11×11 k-mesh): 16 s on 4 vCPUs (Intel Xeon)."]}}